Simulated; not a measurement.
{"formula": "BaSrBi", "space_group": "F-43m", "property": "Bader charges", "method": {"name": "r²SCAN+rVV10, with Bader's analysis of the density", "program": "our DFT code", "known_error": "In our tests on over 100 crystals, our DFT code's and VASP's mean charges of an element differed by 0.01 e in the median, and by about 0.3 e at most, in perchlorates, where our DFT code's match a calculation with all the electrons."}, "notes": ["A Bader charge is not an oxidation state: in a salt it's usually smaller, and in an alloy it also counts how the atoms share the space.", "Our own script averages the atoms' charges, and gives any maximum of the density on a bond between two like atoms of a non-metal or metalloid to those atoms.", "Electrons between the atoms, as in an electride, count as an atom's unless the density has a maximum there.", "The values leave out spin–orbit coupling."], "caution": "The crystal's structure or ground state is in some doubt; see the notes after the results.", "values": {"mean_charges_e": {"Ba": 1.08, "Sr": 1.26, "Bi": -2.34}, "mean_basin_volumes_Å3": {"Ba": 35.5, "Sr": 27.4, "Bi": 71.8}}, "structure": {"cell": {"a": 8.137}, "sites": [["Ba", "4a", 0, 0, 0], ["Sr", "4b", 0.5, 0.5, 0.5], ["Bi", "4c", 0.25, 0.25, 0.25]], "relaxed_in": "r²SCAN+rVV10", "starting_structure": "a calculated one from the Open Quantum Materials Database"}, "ground_state": {"method": "r²SCAN+rVV10", "program": "our DFT code", "energy_above_hull_meV_per_atom": 118, "magnetic_order": "none"}, "notes_on_the_results": {"notes": ["The remaining notes are on the crystal's structure and ground state.", "The crystal lies 118 meV per atom above another structure of this formula, one from our own calculations in space group I4/mmm."]}, "run_times": {"this_property": ["Our DFT code, r²SCAN+rVV10 single point with Bader charges (3 atoms, 12×12×12 k-mesh): 11 s on 4 vCPUs (Intel Xeon)."]}}